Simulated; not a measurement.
{"formula": "BaMoO4", "space_group": "I4_1/a", "property": "point defect", "of": {"defect": "F on O's site"}, "method": {"name": "r²SCAN supercell at one k-point, searched from several starting structures in PBEsol, corrected for its size, and set against HSE06's band edges", "program": "VASP 6.6.1, with our DFT code for the band edges and the permittivity, and pydefect 0.10.1 for the correction", "known_error": "Twenty donors' levels were 0.15 eV from measured ones on average, but the seven deeper than 0.1 eV were 0.4 off and the worst 1.4; formation energies were 0.5 eV off for Schottky and Frenkel pairs, nearly all in halides, and a like calculation of neutral oxygen vacancies was 0.8 eV off."}, "notes": ["Charges from +1 to −1 were calculated, in a supercell of 60 atoms whose images lie 10.9 Å apart. There, at one mean-value k-point, away from Γ, VASP relaxed eight defect structures with PBEsol, and then, with r²SCAN, the best at each charge that the defect held. A relaxation stops, often at its first step in the second functional, once it is predicted to gain under 4 meV more in the first or 8 meV in the second, and that gain is counted. One that runs out of steps may have up to 50 meV left. The size correction (after Kumagai and Oba) uses a static permittivity of 8.0 to 10.2 by axis.", "The remaining notes are on the crystal's structure and ground state.", "In a wide-gap oxide of Ti, V, Nb, Ta, Mo or W, the gap in r²SCAN is typically 0 to 15% below the measured edge of absorption, by our tests."], "caution": "Some of these results are doubtful; see the notes after them.", "values": {"host_band_gap_eV": 5.58, "stable_charges": [1, 0, -1], "transition_levels": [{"charges": "+1/0", "above_valence_band_eV": 3.98, "below_conduction_band_eV": 1.6}, {"charges": "0/-1", "above_valence_band_eV": 5.11, "below_conduction_band_eV": 0.47}], "formation_energy_with_fermi_level_at_valence_band_top_eV": {"+1": -2.41, "0": 1.58, "-1": 6.69}, "formation_energy_with_fermi_level_in_mid_gap_eV": 0.39, "growth_for_these_energies": {"favours_the_defect": "most", "chemical_potentials_from_elements_at_0_K_eV": {"F": -3.38, "O": -2.22}, "in_equilibrium_with": ["solid BaF₂ from the Materials Project", "solid MoO₂ from the Materials Project"]}, "unpaired_electrons": {"+1": 0, "0": 1, "-1": 0}, "capture_of_a_carrier": {"charge_before": 0, "captures": "hole", "zero_phonon_line_eV": 3.98, "relaxation_energy_eV": 1.19, "mean_phonon_energy_meV": 63, "huang_rhys_factor": 18.8, "classical_barrier_to_nonradiative_capture_eV": 1.64, "emission_peak_if_radiative_eV": 2.79, "emission_width_at_300_K_eV": 0.71}}, "structure": {"origin_choice": 2, "cell": {"a": 5.616, "c": 12.758}, "sites": [["Ba", "4a", 0, 0.25, 0.125], ["Mo", "4b", 0, 0.25, 0.625], ["O", "16f", 0.1208, 0.0177, 0.7025]], "relaxed_in": "r²SCAN", "starting_structure": "a measured one from the Crystallography Open Database"}, "ground_state": {"method": "r²SCAN", "program": "our DFT code", "energy_above_hull_meV_per_atom": 0, "magnetic_order": "none"}, "notes_on_the_results": {"notes": ["Aligned by the mean electrostatic potential, HSE06's valence-band top lies 0.71 eV below r²SCAN's, and its conduction-band bottom 0.38 eV above r²SCAN's, whose gap is 4.49 eV with the supercell's settings. Unless it is said below, a deep level stays put while those edges move, so its depth changes by that edge's shift.", "At a charge of +1, it has 1 Mo at 1.92 Å and 2 Ba at 2.78 to 2.84 Å, where O had 1 Mo at 1.77 Å and 2 Ba at 2.75 to 2.79 Å. At a charge of 0, with one unpaired electron and 82% of the atoms' spin on one Mo, it has 1 Mo at 2.00 Å and 2 Ba at 2.67 to 2.79 Å, where O had 1 Mo at 1.77 Å and 2 Ba at 2.75 to 2.79 Å, and lies 0.4 Å off the site. At a charge of −1, it has 1 Mo at 2.13 Å and 3 Ba at 2.67 to 3.04 Å, where O had 1 Mo at 1.77 Å and 2 Ba at 2.75 to 2.79 Å, and lies 0.9 Å off the site, and 2 O atoms have moved 0.8 to 0.9 Å off their sites.", "At a charge of 0 the defect can capture a hole from the valence-band top, which frees 3.98 eV. The atoms then move, by 3.9 amu^½ Å in mass-weighted distance, and give 1.19 eV to phonons, so the emission peaks at 2.79 eV. Of that relaxation, 0.35 eV is the correction for the cell's size, mostly for the ions' polarisation beyond it. The motion and its forces are only those within the cell. By the forces that set off that motion, the phonons' mean energy is 63 meV, and so the Huang–Rhys factor is 19. That makes the band 0.65 eV wide at half its height in the cold, and 0.71 eV at 300 K. The two states' parabolas cross 1.6 eV up, which is the classical barrier to capture without light. Any error in HSE06's gap passes into these energies. Stiff modes rule the phonons' mean energy, so the Huang–Rhys factor is a lower bound. The hole is taken from its band's edge, though by this method it first traps itself in this crystal, by 0.67 eV, which would lower the zero-phonon line by as much. In our tests in GaN, this method's emission peaks were 0.15 to 0.9 eV too low.", "F₂ and O₂ are taken as no richer than at 1000 K and 1 bar, and all else is at 0 K. With the Fermi level less than 2.41 eV above the valence-band top its energy is below zero, so it would form until it had pushed the Fermi level back.", "By this method, the last electron at a charge of −1 is bound hardly more deeply, if at all, than one that traps itself in the perfect crystal, which gains 0.88 eV with its self-interaction avoided. So it may belong or pass to the host, and that charge may not be stable. Only the nearest neighbours are listed, so longer bonds may be left out. In such a compound of Mo, HSE06's gap may be too wide as well as too narrow, and the levels' depths err with it. The edges' error also passes into the formation energies of charged states, and of those with a shallow or localised carrier.", "The remaining notes are on the crystal's structure and ground state.", "Learned potentials relaxed some other structures of this formula and put them higher, and DFT didn't calculate them, so one may still be lower."]}, "run_times": {"this_property": ["Our DFT code, r²SCAN single point (12 atoms, 4×4×4 k-mesh): 4 s on 4 vCPUs (AMD EPYC).", "Our DFT code, HSE06 single point with band energies (12 atoms, 32 k-points, bands at 1 k-point): 16 s on 16 vCPUs (AMD EPYC).", "Our DFT code, r²SCAN single point with band energies (12 atoms, 5×5×5 k-mesh, bands at 4 k-points): 7 s on 4 vCPUs (Intel Xeon).", "Our DFT code, r²SCAN DFPT Γ-point phonons, permittivity and Born charges with their ground state (12 atoms, 4×4×4 k-mesh, 4×4×4 k-mesh for the density and further k-points of its own for the field's response): 12 s on 16 vCPUs (AMD EPYC).", "pydefect, finite-size charge corrections, 9 runs: 2 to 4 s each on 4 vCPUs, summing to 24 s.", "Its runs, timed or not, include those on the perfect crystal, and any on an element, but not those behind its hull of competing phases."]}}